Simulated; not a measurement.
{"formula": "BaLaInS4", "space_group": "P2_1/m", "property": "relaxed structure and formation energy", "method": {"name": "r²SCAN+rVV10", "program": "dft"}, "notes": ["A learned potential took the relaxation's first steps, and DFT finished it. No distortion of lower symmetry was looked for, except any that an order of spins or orbitals brings, so the crystal may be unstable against one.", "The hull is built from a list of measured and predicted phases of these elements, in the same method. Most of those were relaxed by a learned potential and then loosely by DFT, which in a few left the potential's cell as it was.", "A label such as S1 counts that element's sites, in the structure's order.", "The formation energy is relative to bcc Ba, double hcp La, fcc In and orthorhombic S₈.", "Our list of phases has no other structure of this formula, so none was compared.", "The gap in r²SCAN+rVV10 is typically 20 to 30% too narrow, by our tests."], "caution": "Some of these results are doubtful; see the notes after them.", "structure": {"cell": {"a": 6.905, "b": 6.819, "c": 8.552, "beta": 107.59}, "sites": [["Ba", "2e", 0.2498, 0.25, 0.0586], ["La", "2e", 0.2235, 0.25, 0.5563], ["In", "2e", 0.7625, 0.25, 0.6813], ["S", "2e", 0.5434, 0.25, 0.401], ["S", "2e", 0.5623, 0.25, 0.8685], ["S", "4f", 0.0138, 0.514, 0.7297]], "relaxed_in": "r²SCAN+rVV10", "before_relaxation": {"source": "a calculated one from the Alexandria database", "space_group": "P2_1/m", "cell": {"a": 6.993, "b": 6.954, "c": 8.627, "beta": 107.23}, "sites": [["Ba", "2e", 0.2501, 0.25, 0.0588], ["La", "2e", 0.2191, 0.25, 0.5547], ["In", "2e", 0.7567, 0.25, 0.6773], ["S", "2e", 0.5335, 0.25, 0.4007], ["S", "2e", 0.5523, 0.25, 0.8617], ["S", "4f", 0.0082, 0.5115, 0.7265]]}}, "values": {"formation_energy_eV_per_atom": -1.861, "energy_above_hull_meV_per_atom": 88, "cohesive_energy_eV_per_atom": 4.92, "band_gap_eV": 1.97, "gap_is_direct": false, "least_direct_gap_eV": 2.17, "density_g_per_cm3": 4.49, "volume_Å3_per_atom": 27.42, "magnetic_order": "none", "dimensions_of_bonding": 3, "is_polar": false, "nearest_neighbours_Å": {"In–S": 2.41, "La–S": 2.9, "Ba–S": 3.02}, "neighbours": {"Ba": "8 S at 3.02 to 3.63 Å", "La": "8 S (1 at 2.90, 5 at 2.97 and 2 at 3.74 Å) and 2 In at 3.55 and 3.65 Å [1 more S at 4.48 Å]", "In": "4 S (1 at 2.41, 1 at 2.42 and 2 at 2.45 Å) and 2 La at 3.55 and 3.65 Å [InS₄ tetrahedron, angles 95 to 114°]", "S1": "1 In at 2.42 Å, 3 La (1 at 2.90 and 2 at 3.74 Å) and 1 Ba at 3.02 Å", "S2": "1 In at 2.41 Å, 1 La at 2.97 Å and 3 Ba (1 at 3.07 and 2 at 3.63 Å)", "S3": "1 In at 2.45 Å, 2 La at 2.97 Å and 2 Ba at 3.32 and 3.34 Å"}, "shortest_distances_of_other_pairs_Å": {"Ba–In": 3.9}, "lowest_mixture_of_other_formulas": [{"formula": "BaLa2In2S7", "space_group": "Pbam", "share_of_atoms": 0.686, "formation_energy_eV_per_atom": -1.855, "structure_is_from": "OQMD"}, {"formula": "Ba3LaInS6", "space_group": "R-3c", "share_of_atoms": 0.314, "formation_energy_eV_per_atom": -2.155, "structure_is_by_analogy": true}], "energy_above_that_mixture_meV_per_atom": 88}, "notes_on_the_results": {"notes": ["In a separate calculation of its elastic constants at 0 K, a strain lowered the structure's energy, so it came out mechanically unstable. These values are for it undistorted.", "Through its 8 S, Ba shares faces with 2 La, edges with 4 Ba, 2 La and 3 In, and corners with 2 Ba, 4 La and 2 In. Through its 8 S, La shares faces with 2 Ba, edges with 2 Ba, 4 La and 4 In, and corners with 4 Ba and 2 La. Through its 4 S, In shares edges with 3 Ba and 4 La, and corners with 2 Ba.", "No moments survive from a start with parallel spins.", "The band gap is indirect, from Γ to the zone-boundary point k = (0.5, 0, 0). The least direct gap lies at a point near k = (0.44, 0, −0.01). Here k is in the reciprocal axes of the conventional cell."], "on_the_method": {"known_error": "On compounds with a large volume per atom in our tests, it missed measured formation enthalpies by 0.06 eV per atom and volumes by 1.7% on average. Its competing phases and elements may have used any of our builds. Put on one zero, their energies agreed within 0.13 meV per atom in nine of ten, but about one magnetic run in fifty ended in another state."}}, "run_times": {"relaxation_and_ground_state": ["The learned potential PET-MAD, first guess at the structure, which DFT may not use (14 atoms): 16 s on 4 vCPUs (Intel Xeon).", "r²SCAN+rVV10 single point (14 atoms, 24 k-points, spin-polarised): 21 s on 4 vCPUs (AMD EPYC).", "r²SCAN+rVV10 single point (14 atoms, 96 k-points): 10 s on 16 vCPUs (AMD EPYC).", "r²SCAN+rVV10 relaxation (14 atoms, 24 k-points, 6 steps): 10 s on 16 vCPUs (AMD EPYC).", "r²SCAN+rVV10 single point with band energies, 3 runs (14 atoms, 24 k-points): from 8 s (bands at 30 k-points) to 15 s (bands at 85 k-points) on 16 vCPUs (AMD EPYC), summing to 32 s.", "Together these used 16 vCPU-minutes."]}}